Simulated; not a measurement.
{"material": "amorphous Al₀.₈Zn₀.₂O₁.₄ on GaN", "family": "amorphous insulators on GaN and silicon carbide", "design": {"channel": "GaN", "host": "Al", "guest": "Zn", "share": 0.2, "nitrogen": 0}, "what": "one cell of amorphous Al₀.₈Zn₀.₂O₁.₄", "formula": "Al44Zn11O77", "method": "Quenched from the melt with the learned potential PET-MAD, which also gave the vibrations, and relaxed with its cell in r²SCAN (our DFT code). The gap with vibrations is from one snapshot, so its difference from the gap at rest is noisy. A gap is at Γ. It passes over one filled level for every 20 anions, and up to as many empty ones that are spread over fewer than ten atoms. Our DFT code is version 0.2.0, and VASP is version 6.6.1, in our patched build r10. PET-MAD gives forces in two ways, as the gradient of its energy and by a quicker direct prediction, which needn't agree with it. This cell was quenched with the gradient, and the glasses in the method's own check against measurements with the direct forces. The optical permittivity is from r²SCAN in VASP.", "check_against_measurements": {"summary": "Barriers for holes were compared with 18 photoemission values from three groups, mostly of simple oxides on GaN. A change of insulator within one group's values was 0.63 eV off, against 1.03 eV for predicting no change, but among the metal oxides alone it was hardly better than predicting no change. Barriers for electrons failed the same check (1.6 eV off, no better than no change), and oxynitrides, the interface's own dipole and the other properties are unchecked.", "properties": {"barrier for holes": {"bar": "missed, with an error in a change of 0.63 eV, where 0.5 was allowed and predicting no change gives 1.03", "least_change_taken_as_resolved": "0.65 eV"}}, "failed": {"barrier for electrons": "an error in a change of 1.63 eV, against a bar of 0.50 and 1.60 for predicting no change"}}, "known_limit": "Against 12 measured cases on GaN and SiC, ten of this method's conduction edges were within about 0.8 eV, as often high as low. MgO's was about 3 eV too low, and that of an oxide of Al and Ti 1.5 eV too high. So a change in the barrier for electrons between insulators was no better than predicting none.", "caveats": ["By our own rule, a cell is partly crystallised if its cations' strongest Bragg peak is over half a perfect crystal's. Glassy ones have 0.15 to 0.4 of it, and some lie between.", "The hybrid's gaps of these glasses can miss those of real films by about 2 eV either way. Silica's is 9.9 eV against a measured 8.9 (Afanas'ev and Stesmans, 2000), and MgO's barriers on GaN are 2.3 eV for holes and 0.1 for electrons, against a measured 1.2 and 2.8 (Supardan and colleagues, 2019)."], "quench_ps": 13.8, "partly_crystallised": false, "density_g_cm3": 3.243, "optical_permittivity_zz": 2.776, "gap_ev": {"r2scan": 3.576, "hse06": 4.742, "dielectric_dependent_pbe0": 6.587, "dielectric_dependent_pbe0_with_vibrations": 6.328}, "cations": {"Al": {"anions_around": 4.318, "median_bond_angstrom": 1.789}, "Zn": {"anions_around": 4.091, "median_bond_angstrom": 2.011}}, "largest_force_left_ev_angstrom": 0.094, "structure_from_learned_potential": {"lattice_angstrom": [[11.809, 0.0, 0.0], [0.0, 11.809, 0.0], [0.0, 0.0, 11.809]], "sites_fractional": [["Al", 0.1443, 0.8131, 0.2424], ["O", 0.8204, 0.5436, 0.331], ["Al", 0.7316, 0.7128, 0.6967], ["O", 0.6158, 0.4193, 0.3283], ["O", 0.1649, 0.4406, 0.8284], ["O", 0.4468, 0.7404, 0.954], ["Al", 0.3308, 0.488, 0.526], ["O", 0.4096, 0.5674, 0.6278], ["O", 0.6156, 0.2576, 0.5393], ["Al", 0.3952, 0.0991, 0.9005], ["Zn", 0.3246, 0.7109, 0.6543], ["O", 0.2541, 0.3366, 0.0427], ["Al", 0.9974, 0.2197, 0.2743], ["Al", 0.448, 0.1834, 0.224], ["Al", 0.5723, 0.1054, 0.5899], ["Al", 0.2372, 0.1203, 0.3979], ["Al", 0.0657, 0.1123, 0.6122], ["O", 0.3115, 0.2839, 0.6977], ["O", 0.2992, 0.9871, 0.3922], ["Zn", 0.5669, 0.7484, 0.051], ["O", 0.6847, 0.6433, 0.0509], ["Al", 0.9062, 0.3478, 0.59], ["Al", 0.4036, 0.3456, 0.0181], ["Al", 0.833, 0.4711, 0.7544], ["Al", 0.6173, 0.9873, 0.1563], ["O", 0.7426, 0.9852, 0.8324], ["O", 0.139, 0.564, 0.9959], ["Al", 0.3385, 0.8496, 0.4205], ["O", 0.8935, 0.1227, 0.336], ["O", 0.5657, 0.4053, 0.7121], ["O", 0.8444, 0.9048, 0.4263], ["Al", 0.5711, 0.5539, 0.6565], ["O", 0.9965, 0.9907, 0.5636], ["O", 0.807, 0.8388, 0.6666], ["O", 0.0321, 0.2646, 0.5735], ["O", 0.4879, 0.0537, 0.1636], ["O", 0.3424, 0.0529, 0.772], ["O", 0.0346, 0.7774, 0.1225], ["O", 0.4194, 0.4673, 0.9365], ["Al", 0.9058, 0.8738, 0.5609], ["Al", 0.9654, 0.9, 0.0773], ["Al", 0.4219, 0.2628, 0.4731], ["Zn", 0.3551, 0.9706, 0.2264], ["O", 0.4378, 0.2396, 0.9182], ["O", 0.5714, 0.9601, 0.6502], ["O", 0.418, 0.827, 0.2995], ["Al", 0.1765, 0.5886, 0.8497], ["Al", 0.9704, 0.2174, 0.0438], ["O", 0.101, 0.1723, 0.3756], ["O", 0.0738, 0.1809, 0.1436], ["O", 0.2926, 0.0654, 0.0034], ["O", 0.2301, 0.8957, 0.1501], ["O", 0.4061, 0.812, 0.5452], ["O", 0.9121, 0.1221, 0.939], ["O", 0.5771, 0.5947, 0.8269], ["Al", 0.7956, 0.0308, 0.9646], ["Al", 0.0185, 0.0376, 0.8629], ["O", 0.615, 0.1569, 0.7297], ["O", 0.1903, 0.4349, 0.5404], ["O", 0.1997, 0.8202, 0.6476], ["O", 0.0056, 0.3504, 0.989], ["Zn", 0.3873, 0.8687, 0.8714], ["O", 0.6655, 0.0721, 0.477], ["Zn", 0.8716, 0.4436, 0.0507], ["O", 0.9749, 0.5326, 0.1602], ["Al", 0.129, 0.3133, 0.448], ["Al", 0.6468, 0.2058, 0.4021], ["Zn", 0.2267, 0.1829, 0.1076], ["O", 0.5656, 0.629, 0.2923], ["Al", 0.7075, 0.9513, 0.4052], ["Zn", 0.1159, 0.8516, 0.5031], ["O", 0.5071, 0.9903, 0.8967], ["O", 0.064, 0.9011, 0.3352], ["Al", 0.5476, 0.8343, 0.5694], ["O", 0.431, 0.1423, 0.5648], ["O", 0.2778, 0.2633, 0.4356], ["O", 0.8136, 0.5022, 0.8967], ["O", 0.801, 0.3296, 0.7048], ["O", 0.7225, 0.427, 0.1171], ["O", 0.904, 0.9819, 0.1821], ["O", 0.8575, 0.8937, 0.9762], ["O", 0.4431, 0.4062, 0.475], ["Zn", 0.7096, 0.5738, 0.2001], ["O", 0.3414, 0.5693, 0.3974], ["Al", 0.6568, 0.2955, 0.6774], ["Al", 0.635, 0.3451, 0.1982], ["Al", 0.1412, 0.4092, 0.9738], ["Al", 0.5527, 0.7753, 0.3003], ["O", 0.0783, 0.6741, 0.7805], ["O", 0.8771, 0.236, 0.155], ["O", 0.6162, 0.5405, 0.5042], ["O", 0.9883, 0.7532, 0.5518], ["O", 0.2219, 0.8595, 0.8871], ["Al", 0.0772, 0.6306, 0.1151], ["Al", 0.7279, 0.4722, 0.4252], ["O", 0.2047, 0.1014, 0.5629], ["Al", 0.4384, 0.6057, 0.8846], ["O", 0.7469, 0.5673, 0.6802], ["O", 0.6118, 0.8401, 0.4299], ["Al", 0.2075, 0.6223, 0.3532], ["O", 0.9578, 0.4716, 0.6665], ["O", 0.3102, 0.6412, 0.8132], ["O", 0.3056, 0.1492, 0.2455], ["Al", 0.6053, 0.0164, 0.7873], ["Al", 0.3124, 0.1379, 0.6586], ["O", 0.49, 0.3084, 0.1433], ["O", 0.6052, 0.8404, 0.1732], ["Al", 0.1229, 0.8189, 0.7742], ["O", 0.0673, 0.9827, 0.9966], ["O", 0.7023, 0.0087, 0.2734], ["Al", 0.8407, 0.8607, 0.824], ["O", 0.5943, 0.7198, 0.6466], ["O", 0.0216, 0.3608, 0.3385], ["O", 0.1856, 0.6642, 0.2116], ["Zn", 0.4294, 0.3531, 0.7883], ["O", 0.9908, 0.8995, 0.7978], ["Al", 0.9408, 0.9794, 0.3303], ["Zn", 0.013, 0.6175, 0.6237], ["O", 0.8145, 0.3678, 0.4798], ["Zn", 0.1682, 0.3627, 0.6887], ["O", 0.0729, 0.5745, 0.3874], ["Al", 0.7973, 0.1179, 0.2112], ["O", 0.5005, 0.2047, 0.3598], ["O", 0.7647, 0.7314, 0.8417], ["Al", 0.9679, 0.5037, 0.3109], ["Al", 0.706, 0.6077, 0.91], ["O", 0.0722, 0.1218, 0.7598], ["O", 0.6925, 0.2229, 0.2621], ["O", 0.7107, 0.0719, 0.0738], ["Al", 0.2083, 0.943, 0.0121], ["O", 0.2161, 0.7686, 0.3936], ["Al", 0.5114, 0.5196, 0.391]]}, "structure_after_r2scan": {"lattice_angstrom": [[12.17, -0.127, -0.336], [-0.127, 11.589, 0.301], [-0.336, 0.301, 11.41]], "sites_fractional": [["Al", 0.141, 0.7974, 0.2514], ["O", 0.8102, 0.5743, 0.3274], ["Al", 0.746, 0.7097, 0.6866], ["O", 0.618, 0.4312, 0.3258], ["O", 0.1683, 0.4338, 0.8332], ["O", 0.4536, 0.7579, 0.8706], ["Al", 0.3355, 0.4604, 0.5819], ["O", 0.442, 0.5384, 0.6754], ["O", 0.6436, 0.2574, 0.5326], ["Al", 0.4171, 0.0847, 0.9287], ["Zn", 0.3017, 0.7055, 0.633], ["O", 0.252, 0.3256, 0.044], ["Al", 0.9984, 0.2219, 0.2733], ["Al", 0.4427, 0.1904, 0.2121], ["Al", 0.5767, 0.0992, 0.589], ["Al", 0.2347, 0.1212, 0.3631], ["Al", 0.0713, 0.1231, 0.6331], ["O", 0.3492, 0.3149, 0.687], ["O", 0.2634, 0.9913, 0.436], ["Zn", 0.5522, 0.7658, 0.0023], ["O", 0.6813, 0.674, 0.0429], ["Al", 0.9179, 0.355, 0.5931], ["Al", 0.3922, 0.3519, 0.0096], ["Al", 0.848, 0.4664, 0.7639], ["Al", 0.603, 0.9956, 0.114], ["O", 0.7443, 0.9717, 0.8383], ["O", 0.1356, 0.5559, 0.0071], ["Al", 0.3304, 0.8621, 0.4283], ["O", 0.8894, 0.1233, 0.3208], ["O", 0.604, 0.3913, 0.7263], ["O", 0.8443, 0.9102, 0.4215], ["Al", 0.5968, 0.5431, 0.6708], ["O", 0.0082, 0.007, 0.5637], ["O", 0.8114, 0.8437, 0.6553], ["O", 0.0208, 0.2582, 0.573], ["O", 0.4868, 0.0775, 0.1345], ["O", 0.3737, 0.0504, 0.7813], ["O", 0.0353, 0.7585, 0.1305], ["O", 0.4205, 0.4722, 0.9219], ["Al", 0.9159, 0.8883, 0.563], ["Al", 0.9725, 0.8876, 0.0864], ["Al", 0.4138, 0.2702, 0.4584], ["Zn", 0.3607, 0.9671, 0.1811], ["O", 0.4299, 0.2356, 0.9269], ["O", 0.569, 0.9526, 0.657], ["O", 0.4154, 0.8745, 0.3129], ["Al", 0.1726, 0.5863, 0.8502], ["Al", 0.9665, 0.2146, 0.0351], ["O", 0.0993, 0.1581, 0.3775], ["O", 0.0699, 0.179, 0.1436], ["O", 0.2962, 0.0381, 0.0055], ["O", 0.2337, 0.8629, 0.1511], ["O", 0.4093, 0.8082, 0.5491], ["O", 0.914, 0.1113, 0.9372], ["O", 0.5925, 0.5838, 0.8306], ["Al", 0.8064, 0.014, 0.9768], ["Al", 0.0179, 0.0301, 0.8721], ["O", 0.6241, 0.1471, 0.732], ["O", 0.1943, 0.4001, 0.5509], ["O", 0.2164, 0.8482, 0.6575], ["O", 0.0039, 0.3489, 0.9781], ["Zn", 0.3369, 0.8684, 0.7955], ["O", 0.6529, 0.0632, 0.466], ["Zn", 0.8666, 0.423, 0.0646], ["O", 0.96, 0.5198, 0.1791], ["Al", 0.1339, 0.2927, 0.4597], ["Al", 0.6398, 0.2037, 0.3931], ["Zn", 0.2123, 0.1626, 0.0862], ["O", 0.503, 0.6409, 0.3121], ["Al", 0.7042, 0.9478, 0.3929], ["Zn", 0.1292, 0.9036, 0.4993], ["O", 0.5399, 0.9961, 0.9369], ["O", 0.055, 0.9011, 0.3171], ["Al", 0.5497, 0.8278, 0.5688], ["O", 0.441, 0.1544, 0.5656], ["O", 0.278, 0.2591, 0.4068], ["O", 0.8185, 0.4961, 0.9069], ["O", 0.8181, 0.323, 0.7026], ["O", 0.712, 0.4455, 0.107], ["O", 0.8929, 0.9783, 0.1631], ["O", 0.8708, 0.8771, 0.976], ["O", 0.4257, 0.4209, 0.4671], ["Zn", 0.7408, 0.5984, 0.1784], ["O", 0.2794, 0.5926, 0.5159], ["Al", 0.6791, 0.2825, 0.6803], ["Al", 0.6242, 0.3645, 0.1901], ["Al", 0.1374, 0.4025, 0.9791], ["Al", 0.5265, 0.7869, 0.2931], ["O", 0.0712, 0.6656, 0.774], ["O", 0.8738, 0.2494, 0.1392], ["O", 0.6255, 0.5284, 0.5119], ["O", 0.0171, 0.7841, 0.5853], ["O", 0.197, 0.8441, 0.8784], ["Al", 0.0703, 0.6079, 0.1317], ["Al", 0.7315, 0.4864, 0.4239], ["O", 0.2067, 0.1552, 0.6032], ["Al", 0.4405, 0.6022, 0.8287], ["O", 0.7642, 0.5629, 0.6767], ["O", 0.6097, 0.8356, 0.4235], ["Al", 0.1749, 0.6207, 0.4087], ["O", 0.9665, 0.4708, 0.6785], ["O", 0.2951, 0.6332, 0.7919], ["O", 0.3079, 0.1282, 0.2301], ["Al", 0.608, 0.006, 0.8017], ["Al", 0.3374, 0.1578, 0.6705], ["O", 0.4814, 0.3261, 0.1414], ["O", 0.5616, 0.8466, 0.1489], ["Al", 0.1006, 0.8139, 0.7465], ["O", 0.074, 0.9745, 0.0103], ["O", 0.6905, 0.0072, 0.2514], ["Al", 0.843, 0.8577, 0.8213], ["O", 0.6097, 0.7096, 0.6388], ["O", 0.0298, 0.3574, 0.3429], ["O", 0.1633, 0.6327, 0.2529], ["Zn", 0.4692, 0.3601, 0.7991], ["O", 0.9849, 0.9042, 0.791], ["Al", 0.934, 0.9783, 0.3148], ["Zn", 0.017, 0.6152, 0.6069], ["O", 0.8517, 0.4073, 0.4613], ["Zn", 0.1743, 0.3374, 0.7071], ["O", 0.0384, 0.5775, 0.4385], ["Al", 0.7823, 0.1312, 0.1982], ["O", 0.4961, 0.2137, 0.3533], ["O", 0.7793, 0.7214, 0.8365], ["Al", 0.9475, 0.4916, 0.343], ["Al", 0.7142, 0.6031, 0.9168], ["O", 0.0807, 0.131, 0.7851], ["O", 0.6868, 0.2346, 0.2529], ["O", 0.7145, 0.0845, 0.0558], ["Al", 0.2045, 0.9148, 0.0067], ["O", 0.2104, 0.775, 0.3996], ["Al", 0.5212, 0.5168, 0.3986]]}, "run_times": ["r²SCAN and HSE06 on the channel's crystal in our DFT code (4 atoms): 11 s on 16 vCPUs (Intel Xeon).", "melt and quench of the insulator on the channel with PET-MAD, 10 runs (309 atoms): 706 to 2,311 s each on 16 vCPUs (AMD EPYC, Intel Xeon).", "r²SCAN relaxation of the stack in our DFT code, 10 runs (399 atoms): 346 to 827 s each on 16 vCPUs (AMD EPYC, Intel Xeon).", "melt, quench and vibrations of the glass with PET-MAD, on its energy's gradient, 6 runs (132 atoms): 2,473 to 5,121 s each on 4 vCPUs (AMD EPYC, Intel Xeon).", "r²SCAN relaxation of the glass in our DFT code, 6 runs (132 atoms): 145 to 935 s each on 16 vCPUs (AMD EPYC, Intel Xeon).", "levels of the glass in our DFT code, once with HSE06 and twice with dielectric-dependent PBE0, 6 runs (132 atoms): 199 to 347 s each on 16 vCPUs (AMD EPYC, Intel Xeon)."]}